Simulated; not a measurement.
{"material": "amorphous Zr₆₅Ti₂₂Ta₁₃ oxide", "nominal_atomic_percent": {"O": 67.37, "Ta": 4.24, "Ti": 7.18, "Zr": 21.21}, "how_its_cells_were_made": "The learned potential PET-MAD-S 1.6 cooled 6 melts of about 98 atoms (starting temperature 3300 to 4000 K) at 72 to 88 K/ps, with its pressure corrected to DFT's, to 45% of their starting temperature, and then to 300 K in a few ps. VASP, in r²SCAN+rVV10 without spin, then relaxed each glass's atoms and volume at 0 K. Springs kept the hot anions from pairing. So fast a quench leaves more disorder than a real glass has, and the composition may really crystallise or unmix.", "cell": "Number 1 of 6. One cell's values scatter about the glass's.", "atoms_in_the_cell": {"O": 66, "Ta": 4, "Ti": 7, "Zr": 21}, "structure": {"method": "A learned potential's quench, last relaxed in r²SCAN+rVV10 by our DFT code.", "cubic_cell_side_angstrom": 10.641, "positions_angstrom": {"O": [[0.17, 1.33, 1.15], [4.03, 0.87, 10.01], [5.28, 3.1, 5.41], [3.86, 3.67, 8.76], [6.13, 1.8, 8.13], [7.36, 1.15, 5.47], [2.34, 2.77, 0.73], [3.51, 7.7, 0.57], [6.64, 7.51, 2.7], [6.95, 3.9, 10.14], [1.77, 9.44, 7.86], [4.14, 5.48, 2.87], [1.56, 5.96, 9.14], [0.87, 8.78, 5.74], [4.54, 4.9, 0.5], [0.84, 3.76, 7.83], [6.95, 4.99, 2.05], [8.68, 10.63, 2.06], [1.62, 10.62, 4.06], [1.11, 1.32, 9.09], [0.25, 8.0, 9.22], [3.58, 3.1, 3.47], [3.13, 3.7, 6.41], [6.11, 4.26, 7.58], [9.06, 2.65, 6.77], [8.51, 5.06, 7.89], [8.8, 7.08, 10.11], [1.65, 9.45, 0.01], [1.77, 5.25, 4.39], [3.89, 6.23, 8.59], [10.29, 4.4, 10.15], [8.75, 8.38, 7.58], [5.97, 10.51, 2.86], [9.02, 7.81, 2.21], [8.83, 2.81, 1.25], [6.16, 6.89, 10.44], [7.99, 4.48, 4.85], [9.93, 5.03, 2.26], [0.07, 6.72, 6.99], [2.69, 6.25, 6.48], [1.79, 4.71, 1.86], [5.14, 2.43, 1.66], [4.14, 0.39, 4.64], [3.81, 8.78, 5.69], [0.4, 9.49, 2.1], [9.82, 2.18, 3.98], [6.65, 9.74, 7.76], [9.14, 1.85, 9.28], [7.11, 2.55, 3.27], [0.97, 7.13, 1.16], [4.09, 8.78, 8.45], [9.87, 10.64, 7.24], [5.27, 6.0, 5.59], [3.31, 10.64, 1.69], [1.78, 7.57, 3.58], [7.91, 7.07, 4.96], [10.23, 6.42, 4.25], [8.83, 9.81, 10.21], [4.23, 8.36, 2.92], [5.99, 9.63, 10.29], [3.88, 1.03, 7.12], [6.55, 9.2, 5.01], [1.22, 1.44, 6.31], [9.18, 9.82, 4.52], [7.04, 1.33, 0.41], [6.35, 6.95, 7.87]], "Ta": [[2.49, 4.72, 7.95], [0.07, 1.88, 7.65], [1.04, 6.88, 5.35], [7.01, 3.24, 1.38]], "Ti": [[0.03, 8.83, 7.49], [4.91, 9.39, 4.25], [8.84, 0.9, 0.34], [8.34, 2.62, 4.84], [3.5, 3.88, 1.71], [4.72, 2.78, 7.18], [0.84, 6.05, 2.69]], "Zr": [[4.99, 10.63, 8.46], [5.11, 6.77, 1.63], [0.18, 3.52, 1.1], [7.35, 8.32, 9.27], [10.06, 5.97, 8.92], [2.41, 7.93, 9.46], [2.06, 0.84, 0.13], [2.36, 8.78, 2.02], [5.54, 5.29, 9.39], [2.38, 10.46, 5.89], [5.25, 0.3, 0.94], [3.74, 4.78, 4.75], [8.31, 6.09, 3.24], [4.5, 7.36, 6.96], [10.47, 0.34, 3.3], [10.12, 8.45, 0.57], [7.75, 3.07, 8.38], [7.31, 5.79, 6.3], [5.24, 1.88, 3.82], [8.06, 10.05, 6.32], [7.76, 9.2, 3.18]]}}, "density": {"method": "The volume that VASP's r²SCAN+rVV10 gave after the learned potential's quench.", "known_error": "It was 4% from the measured density (root mean square) in 45 oxide glasses and dense films.", "g_per_cm3": 5.55}, "thermal_conductivity": {"method": "Calculated by the harmonic theory of Allen and Feldman, in r²SCAN+rVV10 without spin, by our plane-wave PAW DFT code. That relaxed the cell's atoms again at its volume, to 0.003 eV/Å, and found its force constants by perturbation theory, at 500 eV and Γ. They were interpolated to 4×4×4 wavevectors, with the long-ranged forces of the Born charges. A mode's diffusivity sums its couplings to the others by the heat flux, and we gave that sum's delta function a Gaussian's standard deviation of 1.2 meV, which is four spacings of the lower half of the modes. The modes have Bose–Einstein statistics, and the structure is frozen at every temperature. Anharmonicity, the long free paths of sound waves, any electrons' heat and a film's interfaces are left out.", "known_error": "It usually reads low, and it failed its check on films. For about 55 bulk oxide glasses at room temperature, it gave a median 0.8 of the measured value, and 0.65 to 1.1 for eight in ten. About a quarter of those were measured as diffusivities, which we multiplied by our own heat capacities. For 19 oxide and nitride films the median was 0.8 too, but that range was 0.5 to 1.6, and it predicted the changes between one laboratory's films no better than assuming none. In–Zn and In–Ga–Zn oxides read 0.45 to 0.75, and no oxide of Hf or Zr could be checked. Other temperatures are nearly unchecked, and the cold values can be much lower still, as Si₃N₄'s was at 100 K.", "at_300_k_w_per_m_k": 1.03, "along_x_y_and_z_at_300_k_w_per_m_k": [1.04, 0.946, 1.11], "by_temperature_w_per_m_k": {"100 K": 0.478, "150 K": 0.69, "200 K": 0.843, "250 K": 0.952, "300 K": 1.03, "400 K": 1.13, "500 K": 1.18, "600 K": 1.21}}, "dielectric_response": {"method": "Perturbation theory in r²SCAN+rVV10 by our DFT code, on a shifted 2×2×2 mesh, with the ions' part from the harmonic modes at Γ. One soft mode can dominate that part in a cell.", "known_error": "These weren't themselves checked against measurements. In 356 oxide cells both constants were a median 2% above those of a method in VASP, whose static constant erred by about 25% against measured oxides. That one was 1.6 to 1.8 times too high for five of nine films with much La or Zr, and only 0.4 to 0.6 of the four highest measured constants, those of Nb₂O₅, SrTa₂O₆, LaLuO₃ and a bismuth borate.", "electronic_dielectric_constant": 4.89, "static_dielectric_constant": 26.1, "mean_born_charges_e": {"O": -2.64, "Ta": 6.27, "Ti": 4.97, "Zr": 5.43}}, "run_times": ["r²SCAN+rVV10 relaxation, perturbation theory with a field and Allen–Feldman sums in our DFT code (98 atoms): 518 s on 16 vCPUs (AMD EPYC)."]}